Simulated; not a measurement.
{"material": "amorphous Si₃N₄", "defect": "N vacancy", "method": "These results are calculated by density functional theory, in the hybrid HSE06 unless a key names another functional. The film is modelled by 6 periodic cells, with no surface, which were chosen from 32 for a low energy, a wide gap and few dangling bonds. First learned NEP potentials quenched them from the melt at about 20 K/ps and a chosen density, with springs against gas molecules, and the learned PET-MAD-S 1.6 annealed those. r²SCAN then aged each by keeping whichever of over 100 local disturbances lowered it, and r²SCAN+rVV10 relaxed it to zero stress. Plain r²SCAN then relaxed its atoms once more. Each site is a random N atom of a cell. The film only relaxes about the defect, and isn't melted or annealed with it. The search can move the defect by a bond or more, and to another place at each charge. Our plane-wave PAW DFT code relaxed each charge at fixed volume and spin, first in r²SCAN (500 eV) from distorted starts and from the neighbouring charges' structures, and then in HSE06 (450 eV) from the best of those, at Γ. Spin–orbit coupling and zero-point motion are left out. Charged cells have Kumagai and Oba's correction, and vertical levels that of Gake et al., both in our own code, with the film's dielectric constants from perturbation theory in r²SCAN, at Γ in one to three of its cells.", "known_error": "In our tests, mostly on vacancies, H and main-group guests in oxides and nitrides, a site's thermodynamic level in HSE06 moved by 0.05 eV in VASP at the same structures (root mean square), by 0.2 in a cell four times as large, and by 0.2 with 60% more starts, which moved a mean of six sites by 0.1. Most hardly moved, and a few by 1 eV or more. Those starts moved HSE06's vertical levels by 0.4 eV, and formation energies in both HSE06 and r²SCAN by 0.2, apart from two sites in Si₃N₄. Where we compared them, HSE06's gaps of such cells lay from about 1.5 eV under measured ones (SiO₂ and AlN) to about 1 over (Nb₂O₅), so whether a level near an edge is in a real film's gap isn't settled.", "check_against_measurements": "We found no measured level of an identified defect in an amorphous nitride. In HSE06, eleven vertical levels in amorphous oxides were 0.9 eV from measured absorption, photoemission and detrapping energies (root mean square), which misses our bar of 0.6, though an absorption also has the attraction that these leave out. The error in a change was 1.2 eV, against 2.1 for predicting none. HSE06's thermodynamic levels in two silicate glasses failed against redox potentials in melts: under 80% of pairs were in order, and changes were worse than predicting none. A melt compensates each charge and these cells don't, and the errors follow the defect's charge, by about 1 eV for each unit.", "warnings": ["Some of these results are doubtful; see the notes after them."], "definitions": "A level is the Fermi level at which two relaxed charges are equal in energy, whatever barrier lies between them. A vertical level keeps the atoms of its first charge, and has no attraction between electron and hole. Each method's edges are its own highest filled and lowest empty levels of the same cell with nothing added. They can be tail states, and they and the film's own traps can lie on the miscoordinated atoms that a fast quench leaves. U is the level at which a charge gains an electron less that at which it loses one. It is given only at sites where every carrier is on or beside the defect, so its mean needn't be the difference of the mean levels. A carrier counts as spread if under about half of it lies in a sphere of 15 atoms' volume. So small a cell can't hold a shallow, hydrogen-like state. A state with no unpaired electron is spin-restricted. Each method has its own state of each charge, which is the lowest that it found, except that one with a spread carrier has to be 0.7 eV lower to count, and one with a carrier trapped elsewhere 0.5 eV. Charges that weren't tried can be lower, as the film itself can trap further carriers. A bond is any contact within 0.45 Å of the covalent radii's sum that no third atom bridges at over 80°. Formation energies have the Fermi level at the method's own valence edge, and exchange atoms with N₂ molecules. They leave out what the glass itself gained, where undoing the defect shows a gain. That as first relaxed is of the vacancy where it was made, with no search. An atom's spin or share is that in its Voronoi cell.", "charges_tried": ["+3", "+2", "+1", "0", "−1"], "site": "7 of 12", "place_angstrom": [0.66, 5.0, 5.82], "bonds_of_the_N_that_was_there_in_r2scan": "Si at 1.69, Si at 1.72, Si at 1.72 Å", "the_host_cells_atoms_by_number_of_bonds_in_r2scan": {"N": {"2": 2, "3": 59, "4": 3}, "Si": {"4": 47, "5": 1}}, "structure_before_relaxing_made_from_the_r2scan_host": {"lattice_angstrom": [[10.575, -0.064, 0.261], [-0.064, 10.598, 0.263], [0.263, 0.264, 11.013]], "positions_angstrom": {"N1": [5.86, 10.84, 11.1], "N2": [1.04, 10.21, 10.11], "N3": [1.37, 6.85, 0.72], "N4": [6.43, 2.37, 1.78], "N5": [6.8, 9.66, 8.43], "N6": [8.39, 6.2, 10.45], "N7": [9.11, 1.7, 3.11], "N8": [3.41, 5.21, 10.64], "N9": [2.42, 2.71, 6.55], "N10": [6.67, 8.37, 11.04], "N11": [2.14, 8.82, 8.37], "N12": [4.31, 4.57, 7.54], "N13": [10.57, 7.93, 3.21], "N14": [2.46, 6.14, 8.75], "N15": [5.8, 4.85, 0.33], "N16": [7.61, 4.13, 3.67], "N17": [10.26, 10.36, 1.89], "N18": [6.0, 1.8, 7.98], "N19": [4.03, 0.7, 6.29], "N20": [7.78, 2.88, 6.27], "N21": [1.61, 2.52, 3.01], "N22": [7.38, 2.46, 10.07], "N23": [8.38, 9.47, 3.97], "N24": [6.26, 0.21, 5.34], "N25": [8.85, 6.24, 7.53], "N26": [10.48, 2.3, 5.57], "N27": [8.78, 1.52, 8.12], "N28": [8.35, 6.68, 4.36], "N29": [3.2, 0.76, 8.81], "N30": [2.04, 1.33, 0.42], "N31": [7.31, 10.53, 1.84], "N32": [10.16, 8.44, 5.83], "N33": [1.06, 0.19, 6.83], "N34": [1.49, 5.61, 3.24], "N35": [4.04, 6.52, 1.69], "N36": [0.43, 5.0, 10.42], "N37": [5.37, 7.15, 4.33], "N38": [10.44, 2.09, 10.45], "N39": [3.53, 3.65, 1.97], "N40": [6.86, 6.54, 2.11], "N41": [10.54, 3.8, 8.13], "N42": [7.3, 8.27, 6.18], "N43": [0.49, 6.99, 7.58], "N44": [6.46, 5.39, 5.93], "N45": [9.54, 5.72, 2.01], "N46": [3.12, 4.54, 4.73], "N47": [3.68, 8.89, 10.78], "N48": [2.29, 3.32, 9.22], "N49": [8.63, 10.54, 10.34], "N50": [7.07, 4.43, 8.45], "N51": [9.64, 9.11, 8.41], "N52": [4.94, 8.86, 2.1], "N53": [4.69, 2.59, 10.42], "N54": [8.99, 0.14, 5.95], "N55": [4.15, 0.78, 2.23], "N56": [5.3, 2.98, 5.49], "N57": [2.66, 7.0, 5.89], "N58": [3.76, 9.32, 4.57], "N59": [6.28, 6.78, 8.38], "N60": [2.3, 9.06, 2.24], "N61": [4.75, 8.52, 6.75], "N62": [8.3, 3.71, 0.99], "N63": [0.56, 10.64, 4.13], "Si64": [5.8, 1.62, 9.67], "Si65": [0.72, 9.53, 2.73], "Si66": [7.63, 9.87, 5.49], "Si67": [2.42, 4.09, 3.21], "Si68": [3.72, 9.75, 2.94], "Si69": [4.95, 8.96, 0.35], "Si70": [2.12, 7.3, 7.59], "Si71": [2.7, 9.78, 9.67], "Si72": [0.77, 0.85, 11.01], "Si73": [4.17, 4.9, 0.93], "Si74": [7.39, 2.81, 8.03], "Si75": [10.58, 10.13, 5.98], "Si76": [6.89, 6.89, 5.23], "Si77": [8.92, 1.62, 9.87], "Si78": [9.34, 8.07, 4.35], "Si79": [0.84, 3.38, 6.35], "Si80": [9.26, 5.02, 0.46], "Si81": [5.87, 5.29, 7.54], "Si82": [10.4, 5.42, 7.49], "Si83": [5.35, 7.23, 2.63], "Si84": [7.79, 5.95, 8.82], "Si85": [7.97, 2.89, 2.5], "Si86": [0.63, 3.56, 9.45], "Si87": [6.81, 3.87, 5.22], "Si88": [6.26, 8.34, 7.6], "Si89": [1.91, 5.74, 4.95], "Si90": [9.7, 7.76, 7.34], "Si91": [5.56, 1.5, 6.33], "Si92": [8.32, 10.19, 8.65], "Si93": [6.71, 3.36, 0.37], "Si94": [8.81, 0.06, 2.5], "Si95": [3.34, 4.7, 8.97], "Si96": [7.46, 9.94, 11.36], "Si97": [8.1, 5.7, 3.0], "Si98": [3.16, 2.06, 9.98], "Si99": [0.45, 6.52, 2.19], "Si100": [6.74, 6.39, 0.4], "Si101": [1.89, 6.0, 10.43], "Si102": [9.05, 1.78, 6.37], "Si103": [2.88, 2.01, 1.82], "Si104": [3.81, 3.69, 6.05], "Si105": [0.2, 1.76, 3.68], "Si106": [4.66, 10.0, 5.84], "Si107": [2.61, 1.06, 7.12], "Si108": [0.65, 9.73, 8.48], "Si109": [2.79, 7.73, 1.17], "Si110": [4.08, 7.78, 5.33], "Si111": [5.81, 0.81, 1.54]}}, "gap_in_hse06_ev": 4.44, "gap_in_r2scan_ev": 3.48, "levels": [{"charges": "+3/+2", "above_valence_edge_in_hse06_ev": 1.26, "below_conduction_edge_in_hse06_ev": 3.18, "above_valence_edge_in_r2scan_ev": 0.56}, {"charges": "+2/+1", "above_valence_edge_in_hse06_ev": 1.63, "below_conduction_edge_in_hse06_ev": 2.81, "above_valence_edge_in_r2scan_ev": 1.13}, {"charges": "+1/0", "above_valence_edge_in_hse06_ev": 3.14, "below_conduction_edge_in_hse06_ev": 1.3, "above_valence_edge_in_r2scan_ev": 2.41}, {"charges": "0/−1", "above_valence_edge_in_hse06_ev": 3.57, "below_conduction_edge_in_hse06_ev": 0.87, "above_valence_edge_in_r2scan_ev": 2.95}], "vertical_levels": [{"from_charge": "+3", "to_charge": "+2", "above_valence_edge_in_hse06_ev": 2.66, "below_conduction_edge_in_hse06_ev": 1.77}, {"from_charge": "+2", "to_charge": "+3", "above_valence_edge_in_hse06_ev": -0.06, "below_conduction_edge_in_hse06_ev": 4.49, "notes_on_hse06": ["Here it lies within the valence band."]}, {"from_charge": "+2", "to_charge": "+1", "above_valence_edge_in_hse06_ev": 3.48, "below_conduction_edge_in_hse06_ev": 0.96}, {"from_charge": "0", "to_charge": "+1", "above_valence_edge_in_hse06_ev": 1.57, "below_conduction_edge_in_hse06_ev": 2.86}, {"from_charge": "−1", "to_charge": "0", "above_valence_edge_in_hse06_ev": 1.66, "below_conduction_edge_in_hse06_ev": 2.77}], "u_by_charge_in_hse06_ev": {"+2": 0.37, "+1": 1.51, "0": 0.43}, "neutral_formation_energy_as_first_relaxed_in_hse06_ev": 4.39, "neutral_formation_energy_as_first_relaxed_in_r2scan_ev": 4.45, "states_in_hse06": [{"charge": "+3", "unpaired_electrons": 0, "lowest_of_the_charges_tried_at_fermi_levels": "below 1.26 eV", "formation_energy_in_hse06_ev": -4.26, "formation_energy_in_r2scan_ev": -2.18, "correction_included_in_hse06_ev": 1.15, "N_atoms_that_moved_over_1.2_angstrom_and_may_have_moved_the_defect": 1, "unpaired_electrons_tried_in_either_method": [0], "starts": {"HSE06": 1, "r²SCAN": 15}, "largest_force_ev_per_angstrom": 0.025, "relaxed_positions_of_atoms_that_moved_over_0.15_angstrom": {"N8": [3.38, 5.45, 10.33], "N14": [1.48, 6.23, 8.48], "N25": [9.28, 6.37, 7.83], "N39": [3.38, 3.71, 1.77], "N42": [7.54, 8.22, 6.33], "N43": [0.8, 5.1, 6.03], "N50": [7.22, 4.45, 8.42], "N53": [4.55, 2.78, 10.09], "N59": [6.45, 6.78, 8.39], "Si70": [2.31, 7.34, 7.52], "Si73": [4.07, 5.0, 0.8], "Si82": [10.73, 5.41, 7.82], "Si84": [7.95, 5.95, 8.87], "Si90": [9.21, 7.94, 7.14], "Si95": [3.7, 4.15, 9.21], "Si98": [3.05, 1.91, 9.96], "Si101": [1.73, 5.99, 10.29]}}, {"charge": "+2", "unpaired_electrons": 1, "carriers": "on or beside the defect", "lowest_of_the_charges_tried_at_fermi_levels": "above 1.26 eV and below 1.63 eV", "formation_energy_in_hse06_ev": -3.01, "formation_energy_in_r2scan_ev": -1.63, "correction_included_in_hse06_ev": 0.39, "N_atoms_that_moved_over_1.2_angstrom_and_may_have_moved_the_defect": 1, "atoms_with_most_spin": [{"atom": "Si70", "spin": 0.63, "from_where_the_vacancy_was_made_angstrom": 3.6, "bonds": "N at 1.72, N at 1.76, N at 1.83 Å"}], "unpaired_electrons_tried_in_either_method": [1], "starts": {"HSE06": 1, "r²SCAN": 35}, "largest_force_ev_per_angstrom": 0.034, "relaxed_positions_of_atoms_that_moved_over_0.15_angstrom": {"N8": [3.38, 5.41, 10.36], "N14": [1.5, 6.2, 8.53], "N25": [9.3, 6.37, 7.82], "N36": [0.39, 4.87, 10.5], "N39": [3.38, 3.7, 1.8], "N42": [7.55, 8.22, 6.33], "N43": [0.82, 5.1, 6.04], "N50": [7.23, 4.45, 8.42], "N53": [4.55, 2.76, 10.1], "N59": [6.46, 6.78, 8.39], "N61": [4.89, 8.5, 6.69], "Si70": [2.66, 7.24, 7.71], "Si73": [4.07, 4.98, 0.81], "Si82": [10.78, 5.44, 7.85], "Si84": [7.96, 5.95, 8.86], "Si90": [9.23, 7.93, 7.13], "Si95": [3.7, 4.14, 9.22], "Si98": [3.05, 1.89, 9.96], "Si101": [1.73, 5.97, 10.28]}}, {"charge": "+1", "unpaired_electrons": 0, "carriers": "on or beside the defect", "lowest_of_the_charges_tried_at_fermi_levels": "above 1.63 eV and below 3.14 eV", "formation_energy_in_hse06_ev": -1.38, "formation_energy_in_r2scan_ev": -0.5, "correction_included_in_hse06_ev": 0.16, "N_atoms_that_moved_over_1.2_angstrom_and_may_have_moved_the_defect": 1, "shortest_new_or_shortened_unbridged_contacts_between_the_films_cations": ["Si70–Si90 at 2.38 Å"], "unpaired_electrons_tried_in_either_method": [0, 2], "starts": {"HSE06": 1, "r²SCAN": 49}, "largest_force_ev_per_angstrom": 0.019, "relaxed_positions_of_atoms_that_moved_over_0.15_angstrom": {"N8": [3.35, 5.55, 10.34], "N12": [4.28, 4.73, 7.51], "N14": [1.74, 5.97, 8.5], "N25": [9.39, 6.29, 7.92], "N39": [3.36, 3.73, 1.75], "N41": [10.6, 3.64, 8.18], "N43": [0.81, 5.05, 6.02], "N59": [6.47, 6.8, 8.33], "Si70": [1.86, 7.43, 7.42], "Si73": [4.06, 4.97, 0.74], "Si82": [10.79, 5.32, 7.84], "Si84": [7.95, 5.97, 8.84], "Si90": [10.1, 7.76, 7.37], "Si95": [3.15, 4.76, 8.82], "Si101": [1.69, 6.02, 10.4]}}, {"charge": "0", "unpaired_electrons": 1, "carriers": "on or beside the defect", "lowest_of_the_charges_tried_at_fermi_levels": "above 3.14 eV and below 3.57 eV", "formation_energy_in_hse06_ev": 1.76, "formation_energy_in_r2scan_ev": 1.91, "N_atoms_that_moved_over_1.2_angstrom_and_may_have_moved_the_defect": 1, "shortest_new_or_shortened_unbridged_contacts_between_the_films_cations": ["Si70–Si90 at 2.37 Å"], "atoms_with_most_spin": [{"atom": "Si101", "spin": 0.56, "from_where_the_vacancy_was_made_angstrom": 4.8, "bonds": "N at 1.77, N at 1.81, N at 1.82, N at 2.08 Å"}, {"atom": "N14", "spin": 0.1, "from_where_the_vacancy_was_made_angstrom": 2.9, "bonds": "Si at 1.78, Si at 1.78, Si at 1.79, Si at 2.08 Å"}], "other_minima": [{"uncorrected_energy_over_this_in_hse06_ev": 2.63, "unpaired_electrons": 1}], "unpaired_electrons_tried_in_either_method": [1], "starts": {"HSE06": 2, "r²SCAN": 51}, "largest_force_ev_per_angstrom": 0.015, "relaxed_positions_of_atoms_that_moved_over_0.15_angstrom": {"N8": [3.28, 5.65, 10.29], "N14": [1.78, 5.87, 8.27], "N15": [5.67, 4.87, 0.2], "N25": [9.41, 6.27, 7.9], "N39": [3.33, 3.75, 1.72], "N41": [10.6, 3.61, 8.16], "N43": [0.74, 5.0, 5.93], "N50": [7.21, 4.46, 8.4], "N59": [6.48, 6.79, 8.32], "Si70": [1.86, 7.42, 7.4], "Si73": [3.99, 5.02, 0.68], "Si82": [10.8, 5.28, 7.79], "Si84": [7.97, 5.96, 8.83], "Si90": [10.12, 7.75, 7.38], "Si95": [3.11, 4.81, 8.8], "Si101": [1.57, 6.28, 10.31]}}, {"charge": "−1", "unpaired_electrons": 0, "carriers": "on or beside the defect", "lowest_of_the_charges_tried_at_fermi_levels": "above 3.57 eV", "formation_energy_in_hse06_ev": 5.33, "formation_energy_in_r2scan_ev": 4.86, "correction_included_in_hse06_ev": 0.24, "N_atoms_that_moved_over_1.2_angstrom_and_may_have_moved_the_defect": 1, "shortest_new_or_shortened_unbridged_contacts_between_the_films_cations": ["Si70–Si90 at 2.31 Å"], "other_minima": [{"uncorrected_energy_over_this_in_hse06_ev": -0.18, "unpaired_electrons": 0, "carriers": "some trapped elsewhere in the film"}], "unpaired_electrons_tried_in_either_method": [0], "starts": {"HSE06": 2, "r²SCAN": 45}, "largest_force_ev_per_angstrom": 0.046, "relaxed_positions_of_atoms_that_moved_over_0.15_angstrom": {"N8": [3.39, 5.41, 10.46], "N14": [2.04, 6.09, 8.63], "N20": [7.57, 2.58, 6.22], "N25": [9.24, 6.32, 7.79], "N39": [3.43, 3.71, 1.85], "N41": [10.5, 3.6, 8.07], "N43": [0.71, 5.04, 5.93], "N50": [7.21, 4.45, 8.38], "Si70": [1.83, 7.35, 7.51], "Si82": [9.59, 4.85, 6.83], "Si90": [10.16, 7.69, 7.41], "Si91": [5.74, 1.57, 6.29], "Si95": [3.19, 4.81, 8.84]}}], "notes_on_the_results": {"warnings": ["In Si₃N₄, in both HSE06 and r²SCAN, a longer search lowered a few sites of defects in place of N by 2 eV or more, as the network rebonded about them, so these formation energies are the least settled."]}}